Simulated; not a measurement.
{"material": "ZrO2 with Ce on 9.38% of the cation sites, stress-free", "wanted": "its permittivity, stiffness and piezoelectric constants", "series": ["Fluorite oxides with 3 Ce on cation sites, in a cell of 32 formula units, stress-free: the host changes", "ZrO2 with 3 X on cation sites, in a cell of 32 formula units, stress-free: the element X changes", "ZrO2 with n Ce on cation sites, in a cell of 32 formula units, stress-free: the number n changes"], "method": "Plane-wave PAW DFT in our DFT code, at 0 K, in a neutral periodic cell of 32 formula units, Zr29Ce3O64, with a smooth cutoff centred at 570 eV (510 in HSE06). Structures were searched with the learned potential PET-MAD, and relaxed on the forces of r²SCAN+rVV10. The cations are in one fixed quasi-random arrangement. The search for the tetragonal phase leans against forms in which Hf and Zr lose their eighth bond, so such a form can lie lower. The cell's edges are relaxed and its angles held, but for the monoclinic one. Values in r²SCAN, PBEsol, LDA and HSE06 are each relaxed again in that functional, on its own lattice. Gaps are between the last filled and the first empty level on four k-points that include Γ, after a search for lower electronic states. Optical permittivities and Born charges are by perturbation theory, on k-points that our DFT code refines. The ions' harmonic response, the stiffness and the Berry phases are by finite differences on the k-point (¼, ¼, ¼), and in HSE06 on those four points.", "definitions": "Permittivities are relative and at fixed strain, stiffnesses are at fixed field, and piezoelectric constants are the proper ones. All are those of one domain, with no part from moving walls, hopping defects or a change of phase. Axes 1, 2 and 3 are x, y and z, which lie along or near each cell's a, b and c. In the polar phase a is the long axis, and c points along the polarisation as counted from the fluorite structure. The tetragonal phase has a cell like the fluorite's, and its fourfold axis is that of its largest shift, which is usually a. d33f is along c, with the plane across it clamped. A mean is a third of the trace. The effective polar frequency is that at which one vibration with all the Born charges' strength would give the ions' part of the permittivity. The shifts are means along axis 3, for a field or a strain along it, and linearity is tested only there. Coordinations are Hoppe's effective ones.", "known_errors": ["Mean errors of r²SCAN+rVV10 against measurements at room temperature, with marks that were set beforehand: monoclinic and polar fluorites' static permittivity, 17% on 4 values (mark 25%); bulk yttria-stabilised zirconia's static permittivity, 21% on 4 values (mark 20%) and 44% on 1 change with doping, which misses; doped tetragonal and cubic films' static permittivity, 41% on 6 values (mark 25%), which misses; yttria-stabilised zirconia's optical permittivity, 9% on 1 value (mark 10%).", "For HfO2 and its alloys alone, the sizes were off by these amounts: static permittivity −31 to +145% (8 values).", "For ZrO2 and its alloys alone, the sizes were off by these amounts: static permittivity −11 to +27% (6 values); optical permittivity +9% (1 value).", "Laboratories differ by up to about half on these permittivities. Stiffnesses, piezoelectric constants, strained films and uncompensated vacancies weren't checked against measurements.", "Against denser k-meshes, in one or two doped cells, the semilocal permittivities, stiffnesses and e33 moved by 0.2% at most, and the shears' e by under 2%, but the one k-point splits tetragonal HfO2's two equal principal values by up to 6%.", "In 16 polar cells VASP, along our DFT code's patterns of shifts, differed on average by 2.9% in the ions' part of ε33, 3.7% in e33 and 0.6% in C33.", "In 3 doped hafnias, the standard deviation between two or three quasi-random arrangements was 0 to 2% in the monoclinic phase's mean static permittivity, 1 to 5% in the polar one's, 18 to 39% in the tetragonal one's and 7 to 43% in e33.", "In 5 doped zirconias, the standard deviation between two or three quasi-random arrangements was 0 to 1% in the monoclinic phase's mean static permittivity, 1 to 10% in the polar one's, 2 to 7% in the tetragonal one's and 3 to 32% in e33."], "phases": {"polar orthorhombic (Pca2₁)": {"mean_static_permittivity": {"r²SCAN+rVV10": 27.3, "r²SCAN": 28.1, "PBEsol": 28.8, "LDA": 27.0, "HSE06": 27.0}, "static_permittivity_11_22_33": {"r²SCAN+rVV10": [22.8, 28.5, 30.5], "r²SCAN": [23.3, 29.6, 31.4], "PBEsol": [24.2, 30.6, 31.6], "LDA": [22.7, 28.4, 29.9], "HSE06": [22.2, 28.4, 30.4]}, "mean_optical_permittivity": {"r²SCAN+rVV10": 5.24, "r²SCAN": 5.22, "PBEsol": 5.75, "LDA": 5.73, "HSE06": 4.77}, "e33_C_per_m2": {"r²SCAN+rVV10": -1.84, "r²SCAN": -1.6, "PBEsol": -1.69, "LDA": -1.92, "HSE06": -1.5}, "e31_C_per_m2": {"r²SCAN+rVV10": -1.56, "r²SCAN": -1.84, "PBEsol": -1.38, "LDA": -0.95, "HSE06": -1.95}, "e32_C_per_m2": {"r²SCAN+rVV10": -1.85, "r²SCAN": -1.83, "PBEsol": -1.69, "LDA": -1.6, "HSE06": -1.76}, "e15_C_per_m2": {"r²SCAN+rVV10": -0.19, "r²SCAN": -0.25, "PBEsol": -0.18, "LDA": -0.09, "HSE06": -0.29}, "e24_C_per_m2": {"r²SCAN+rVV10": 0.74, "r²SCAN": 0.74, "PBEsol": 0.79, "LDA": 0.8, "HSE06": 0.65}, "d33_pm_per_V": {"r²SCAN+rVV10": -3.4, "r²SCAN": -2.4, "PBEsol": -3.2, "LDA": -4.3, "HSE06": -1.9}, "d31_pm_per_V": {"r²SCAN+rVV10": -2.0, "r²SCAN": -3.6, "PBEsol": -1.7, "LDA": 0.3, "HSE06": -4.3}, "d32_pm_per_V": {"r²SCAN+rVV10": -2.9, "r²SCAN": -2.7, "PBEsol": -2.8, "LDA": -2.6, "HSE06": -2.3}, "d15_pm_per_V": {"r²SCAN+rVV10": -2.4, "r²SCAN": -3.3, "PBEsol": -2.4, "LDA": -1.1, "HSE06": -3.9}, "d24_pm_per_V": {"r²SCAN+rVV10": 9.1, "r²SCAN": 9.2, "PBEsol": 10.4, "LDA": 10.0, "HSE06": 7.8}, "d33f_pm_per_V": {"r²SCAN+rVV10": -5.07, "r²SCAN": -4.34, "PBEsol": -4.75, "LDA": -5.2, "HSE06": -3.87}, "C11_C22_C33_GPa": {"r²SCAN+rVV10": [356, 379, 368], "r²SCAN": [333, 378, 373], "PBEsol": [346, 369, 360], "LDA": [382, 388, 374], "HSE06": [329, 396, 392]}, "C23_C13_C12_GPa": {"r²SCAN+rVV10": [131, 114, 144], "r²SCAN": [130, 105, 132], "PBEsol": [131, 116, 143], "LDA": [140, 135, 163], "HSE06": [135, 102, 131]}, "C44_C55_C66_GPa": {"r²SCAN+rVV10": [83, 81, 115], "r²SCAN": [81, 75, 109], "PBEsol": [77, 76, 109], "LDA": [81, 84, 118], "HSE06": [84, 73, 110]}, "Hill_bulk_and_shear_moduli_GPa": {"r²SCAN+rVV10": [209, 102], "r²SCAN": [202, 99], "PBEsol": [206, 96], "LDA": [224, 102], "HSE06": [205, 101]}, "gap_eV": {"r²SCAN+rVV10": 2.34, "r²SCAN": 2.3, "PBEsol": 2.06, "LDA": 2.12, "HSE06": 4.06}, "lattice_constants_A": {"r²SCAN+rVV10": [5.297, 5.1, 5.127], "r²SCAN": [5.313, 5.111, 5.141], "PBEsol": [5.281, 5.09, 5.115], "LDA": [5.235, 5.056, 5.077], "HSE06": [5.296, 5.094, 5.123]}, "what_explains_them_in_r²SCAN+rVV10": {"volume_per_cation_site_A3": 34.62, "density_g_per_cm3": 6.13, "by_element": {"Ce": {"coordination": 6.8, "bond_A": 2.269, "bader_charge_e": 2.41, "mean_born_charge_e": 5.55, "shift_against_O_pm_per_MV_per_cm": 1.33, "shift_against_O_pm_per_percent_of_strain": -1.88}, "Zr": {"coordination": 6.7, "bond_A": 2.149, "bader_charge_e": 2.69, "mean_born_charge_e": 5.42, "shift_against_O_pm_per_MV_per_cm": 1.03, "shift_against_O_pm_per_percent_of_strain": -1.25}, "O": {"coordination": 3.4, "bond_A": 2.156, "bader_charge_e": -1.33, "mean_born_charge_e": -2.72}}, "largest_shear_stress_that_the_held_shape_leaves_GPa": 0.7, "anions'_mean_polar_shift_A": 0.271, "effective_polar_frequency_per_cm": 291, "ions'_part_of_the_permittivity_33": {"linear": 25.4, "between fields of ±1 MV/cm": 25.4}, "with_the_ions_clamped": {"e33_C_per_m2": 0.65, "C33_GPa": 415}, "ions'_part_of_e33_C_per_m2": {"linear": -2.49, "between strains of ±0.5%": -2.49}}}, "tetragonal (P4₂/nmc)": {"mean_static_permittivity": {"r²SCAN+rVV10": 45.2, "r²SCAN": 52.6, "PBEsol": 46.9, "LDA": 37.5, "HSE06": 49.4}, "static_permittivity's_principal_values": {"r²SCAN+rVV10": [20.5, 55.3, 59.8], "r²SCAN": [20.2, 66.5, 71.0], "PBEsol": [22.4, 55.8, 62.5], "LDA": [23.7, 40.9, 48.0], "HSE06": [20.1, 62.1, 65.9]}, "mean_optical_permittivity": {"r²SCAN+rVV10": 5.3, "r²SCAN": 5.27, "PBEsol": 5.83, "LDA": 5.84, "HSE06": 4.83}, "Hill_bulk_and_shear_moduli_GPa": {"r²SCAN+rVV10": [190, 75]}, "gap_eV": {"r²SCAN+rVV10": 2.65, "r²SCAN": 2.59, "PBEsol": 2.35, "LDA": 2.44, "HSE06": 4.26}, "lattice_constants_A": {"r²SCAN+rVV10": [5.22, 5.114, 5.119], "r²SCAN": [5.248, 5.125, 5.129], "PBEsol": [5.192, 5.1, 5.107], "LDA": [5.123, 5.062, 5.071], "HSE06": [5.223, 5.106, 5.109]}, "share_of_Hf_and_Zr_with_eight_bonds_of_those_that_vacancies_allow": {"r²SCAN+rVV10": 1.0, "r²SCAN": 1.0, "PBEsol": 1.0, "LDA": 1.0, "HSE06": 1.0}, "what_explains_them_in_r²SCAN+rVV10": {"volume_per_cation_site_A3": 34.16, "density_g_per_cm3": 6.212, "by_element": {"Ce": {"coordination": 7.7, "bond_A": 2.301, "bader_charge_e": 2.42, "mean_born_charge_e": 5.44, "shift_against_O_pm_per_MV_per_cm": 1.3}, "Zr": {"coordination": 6.7, "bond_A": 2.159, "bader_charge_e": 2.7, "mean_born_charge_e": 5.49, "shift_against_O_pm_per_MV_per_cm": 2.05}, "O": {"coordination": 3.4, "bond_A": 2.172, "bader_charge_e": -1.33, "mean_born_charge_e": -2.74}}, "anions'_mean_tetragonal_shift_along_a_b_c_A": [0.24, 0.02, 0.06], "effective_polar_frequency_per_cm": 218, "ions'_part_of_the_permittivity_33": {"linear": 49.8, "between fields of ±1 MV/cm": 49.9}}}, "monoclinic (P2₁/c)": {"mean_static_permittivity": {"r²SCAN+rVV10": 21.1, "r²SCAN": 21.4, "PBEsol": 21.9, "LDA": 20.7, "HSE06": 20.4}, "static_permittivity's_principal_values": {"r²SCAN+rVV10": [17.6, 22.0, 23.7], "r²SCAN": [18.2, 22.0, 23.9], "PBEsol": [18.4, 22.5, 24.6], "LDA": [17.3, 21.4, 23.4], "HSE06": [17.7, 21.0, 22.7]}, "mean_optical_permittivity": {"r²SCAN+rVV10": 5.06, "r²SCAN": 5.01, "PBEsol": 5.5, "LDA": 5.5, "HSE06": 4.59}, "Hill_bulk_and_shear_moduli_GPa": {"r²SCAN+rVV10": [147, 82]}, "gap_eV": {"r²SCAN+rVV10": 2.47, "r²SCAN": 2.42, "PBEsol": 2.18, "LDA": 2.25, "HSE06": 4.2}, "lattice_constants_A": {"r²SCAN+rVV10": [5.324, 5.172, 5.262], "r²SCAN": [5.386, 5.203, 5.239], "PBEsol": [5.34, 5.176, 5.232], "LDA": [5.276, 5.132, 5.208], "HSE06": [5.37, 5.193, 5.214]}, "what_explains_them_in_r²SCAN+rVV10": {"angles_deg": [90.0, 90.0, 98.9], "volume_per_cation_site_A3": 35.78, "density_g_per_cm3": 5.932, "by_element": {"Ce": {"coordination": 6.7, "bond_A": 2.254, "bader_charge_e": 2.41, "mean_born_charge_e": 5.54, "shift_against_O_pm_per_MV_per_cm": 0.63}, "Zr": {"coordination": 6.7, "bond_A": 2.147, "bader_charge_e": 2.68, "mean_born_charge_e": 5.35, "shift_against_O_pm_per_MV_per_cm": 0.61}, "O": {"coordination": 3.4, "bond_A": 2.155, "bader_charge_e": -1.33, "mean_born_charge_e": -2.68}}, "effective_polar_frequency_per_cm": 336, "ions'_part_of_the_permittivity_33": {"linear": 16.8, "between fields of ±1 MV/cm": 16.8}}}}, "changes": {"from": "ZrO2, stress-free", "the polar phase's mean static permittivity": {"r²SCAN+rVV10": 2.3, "r²SCAN": 2.3, "PBEsol": 2.4, "LDA": 2.5, "HSE06": 2.2, "methods_agree_on_the_sign": "yes"}, "the polar phase's e33, in C/m²": {"r²SCAN+rVV10": -0.18, "r²SCAN": -0.12, "PBEsol": -0.13, "LDA": -0.14, "HSE06": -0.09, "methods_agree_on_the_sign": "yes"}, "the polar phase's d33 with its plane clamped, in pm/V": {"r²SCAN+rVV10": -0.64, "r²SCAN": -0.44, "PBEsol": -0.46, "LDA": -0.44, "HSE06": -0.31, "methods_agree_on_the_sign": "yes"}, "the tetragonal phase's mean static permittivity": {"r²SCAN+rVV10": -3.5, "r²SCAN": -4.2, "PBEsol": -4.6, "LDA": -2.7, "HSE06": -2.9, "methods_agree_on_the_sign": "yes"}, "the monoclinic phase's mean static permittivity": {"r²SCAN+rVV10": 1.3, "r²SCAN": 1.3, "PBEsol": 1.3, "LDA": 1.2, "HSE06": 1.2, "methods_agree_on_the_sign": "yes"}}, "r²SCAN+rVV10_structure_of_the_polar_phase": {"cell_A": [[10.593, 0.0, 0.0], [0.0, 10.201, 0.0], [0.0, 0.0, 10.253]], "fractional_positions": {"Ce": "0.9898 0.9985 0.9947; 0.7597 0.4983 0.7461; 0.4899 0.4968 0.4946", "Zr": "0.9857 0.9910 0.5012; 0.0168 0.7557 0.7480; 0.0161 0.7563 0.2495; 0.9847 0.4897 0.0028; 0.9870 0.4911 0.4968; 0.0160 0.2617 0.7486; 0.0149 0.2591 0.2541; 0.7622 0.9914 0.7489; 0.7669 0.9897 0.2523; 0.7351 0.7609 0.0061; 0.7358 0.7626 0.5009; 0.7657 0.4901 0.2496; 0.7326 0.2594 0.9992; 0.7359 0.2506 0.4959; 0.4824 0.9924 0.0021; 0.4835 0.9895 0.5012; 0.5146 0.7623 0.7576; 0.5152 0.7611 0.2486; 0.4847 0.4921 0.0017; 0.5126 0.2539 0.7494; 0.5140 0.2534 0.2470; 0.2652 0.9904 0.7503; 0.2648 0.9908 0.2518; 0.2357 0.7538 0.9994; 0.2327 0.7590 0.5003; 0.2659 0.4900 0.7517; 0.2628 0.4911 0.2486; 0.2362 0.2610 0.0016; 0.2351 0.2564 0.5010", "O": "0.8622 0.8555 0.8720; 0.8847 0.8547 0.6244; 0.8666 0.8550 0.3754; 0.8804 0.8516 0.1290; 0.9369 0.5937 0.8264; 0.8249 0.5938 0.5587; 0.9333 0.5882 0.3156; 0.8158 0.5896 0.0709; 0.8709 0.3497 0.8784; 0.8882 0.3537 0.6195; 0.8655 0.3557 0.3742; 0.8844 0.3572 0.1270; 0.9277 0.0923 0.8041; 0.8144 0.0843 0.5642; 0.9332 0.0905 0.3215; 0.8125 0.0951 0.0762; 0.6140 0.8985 0.8786; 0.6326 0.8935 0.6267; 0.6160 0.8898 0.3774; 0.6334 0.8948 0.1283; 0.6778 0.6676 0.8355; 0.5840 0.6559 0.5946; 0.6743 0.6503 0.3326; 0.5677 0.6589 0.0761; 0.6076 0.3862 0.8772; 0.6352 0.3767 0.6219; 0.6202 0.3829 0.3672; 0.6345 0.3932 0.1229; 0.6811 0.1573 0.8218; 0.5661 0.1524 0.5716; 0.6804 0.1526 0.3208; 0.5647 0.1587 0.0707; 0.3652 0.8569 0.8762; 0.3852 0.8553 0.6258; 0.3645 0.8547 0.3750; 0.3859 0.8566 0.1245; 0.4340 0.5907 0.8233; 0.3162 0.5959 0.5764; 0.4258 0.5946 0.3090; 0.3155 0.5878 0.0678; 0.3636 0.3561 0.8750; 0.3789 0.3494 0.6271; 0.3628 0.3532 0.3699; 0.3847 0.3563 0.1236; 0.4288 0.0904 0.8230; 0.3161 0.0884 0.5722; 0.4327 0.0880 0.3215; 0.3150 0.0915 0.0736; 0.1211 0.8847 0.8689; 0.1344 0.8933 0.6233; 0.1143 0.8921 0.3748; 0.1410 0.8856 0.1280; 0.1835 0.6552 0.8213; 0.0682 0.6577 0.5720; 0.1801 0.6553 0.3252; 0.0672 0.6581 0.0714; 0.1169 0.3927 0.8753; 0.1349 0.3932 0.6248; 0.1163 0.3914 0.3750; 0.1343 0.3966 0.1250; 0.1753 0.1509 0.8303; 0.0682 0.1581 0.5710; 0.1822 0.1562 0.3237; 0.0702 0.1695 0.0793"}}, "run_times": ["one phase's search with PET-MAD, and its r²SCAN+rVV10 relaxations in our DFT code, 3 runs (96 atoms): 213 to 241 s each on 4 vCPUs (AMD EPYC).", "one phase's search with PET-MAD, and its r²SCAN+rVV10 relaxations in our DFT code, 3 runs (96 atoms): 207 to 265 s each on 8 vCPUs (AMD EPYC).", "r²SCAN+rVV10 relaxations and responses to fields and strains, for 3 phases, in our DFT code (96 atoms): 4,690 s on 8 vCPUs (AMD EPYC).", "the phases relaxed again in r²SCAN, in our DFT code, with steps from PET-MAD (96 atoms): 264 s on 4 vCPUs (AMD EPYC).", "r²SCAN relaxations and responses to fields and strains, for 3 phases, in our DFT code (96 atoms): 2,241 s on 8 vCPUs (AMD EPYC).", "the phases relaxed again in PBEsol, in our DFT code, with steps from PET-MAD (96 atoms): 208 s on 4 vCPUs (AMD EPYC).", "PBEsol relaxations and responses to fields and strains, for 3 phases, in our DFT code (96 atoms): 1,720 s on 8 vCPUs (AMD EPYC).", "the phases relaxed again in LDA, in our DFT code, with steps from PET-MAD (96 atoms): 164 s on 4 vCPUs (AMD EPYC).", "LDA relaxations and responses to fields and strains, for 3 phases, in our DFT code (96 atoms): 1,467 s on 8 vCPUs (AMD EPYC).", "HSE06 relaxations and responses to fields and strains, for 3 phases, in our DFT code (96 atoms): 419 s on one H100."]}